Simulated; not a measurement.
{"formula": "ScIrB4", "space_group": "Pbam", "property": "orbital make-up of the electronic states", "method": {"name": "r²SCAN, with Löwdin's projections of the states", "program": "our DFT code", "known_error": "In our tests on 61 crystals, our DFT code and VASP agreed within 0.05 eV on a centre and 1 point on a share nine times in ten, but another choice of orbitals often changes a share by 10 to 60% of itself, and typically moves a centre by 0.1 eV, or by 0.3 for an early metal's d and 0.7 for a metal's p."}, "notes": ["Our DFT code projects the states on free atoms' orbitals, made orthogonal by Löwdin's method, and our own script averages over energy, so counts and shares are approximate.", "A shell's centre is the mean energy of the middle 80% of its filled states, over all its element's atoms, and its marks are the means around their 10% and 90% points. Its count includes its share of the bonds, so a formally empty shell has one too.", "Energies are from the Fermi level, and states are counted down to −12 eV, or −17 for Sc 3d and B 2p. A shell may have gaps between its marks, so its centre is a mean and needn't be a level. Weight in a distant band can pull a mark far out, and the centre too.", "Densities of states are of both spins, and are converged to about 5%, except beside narrow peaks and in dips. Those at the Fermi level are averaged over about 0.1 eV, so beside a steep edge they take in its tail.", "The rest of the states lies in shells that aren't named, such as most elements' outer s, or in no orbital, as between the atoms. Most metals' empty p shells aren't projected on, so their neighbours' counts and shares take in part of that weight.", "The d shell of Sc is wide enough to take in part of the neighbours' states, so its weight in the filled states and at the Fermi level can be too high.", "These states are calculated without spin–orbit coupling, which would split Ir 5d."], "values": {"filled_shells": {"Sc 3d": {"electrons_per_atom": 1.8, "centre_eV": -3.94, "lower_mark_eV": -9.1, "upper_mark_eV": -0.7}, "Ir 5d": {"electrons_per_atom": 7.6, "centre_eV": -4.66, "lower_mark_eV": -8.2, "upper_mark_eV": -1.7}, "B 2p": {"electrons_per_atom": 2.6, "centre_eV": -5.67, "lower_mark_eV": -10.7, "upper_mark_eV": -2.0}}, "states_at_the_fermi_level_per_eV_per_atom": 0.22, "mean_states_per_eV_per_atom_in_ranges_from_the_fermi_level": {"−1.5 to 0 eV": 0.17, "−0.3 to 0 eV": 0.21, "0 to 0.3 eV": 0.22, "0 to 1.5 eV": 0.26}, "shares_at_the_fermi_level_percent": {"B 2p": 37, "Ir 5d": 31, "Sc 3d": 27, "the rest": 5}, "states_at_the_fermi_level_per_eV_per_atom_of_its_element": {"Sc 3d": 0.35, "Ir 5d": 0.4, "B 2p": 0.12}}, "structure": {"cell": {"a": 5.853, "b": 11.358, "c": 3.451}, "sites": [["Sc", "4g", 0.1331, 0.1486, 0], ["Ir", "4g", 0.1463, 0.402, 0], ["B", "4h", 0.0232, 0.6945, 0.5], ["B", "4h", 0.1148, 0.5485, 0.5], ["B", "4h", 0.1335, 0.9711, 0.5], ["B", "4h", 0.2022, 0.8118, 0.5]], "relaxed_in": "r²SCAN", "starting_structure": "a calculated one from the Alexandria database"}, "ground_state": {"method": "r²SCAN", "program": "our DFT code", "energy_above_hull_meV_per_atom": 15, "magnetic_order": "none"}, "notes_on_the_results": {"notes": ["Within 1.5 eV of the Fermi level the density of states, per eV and atom and averaged over about 0.1 eV, is highest (0.43) at +0.85 eV. It stays above half of that from +0.58 to +1.18 eV. Within 1.5 eV of the Fermi level it is lowest (0.10) at −1.05 eV."]}, "run_times": {"this_property": ["Our DFT code, r²SCAN single point with density of states (24 atoms, 180 k-points, 1,254-point k-mesh for the density of states): 39 s on 16 vCPUs (AMD EPYC)."]}}